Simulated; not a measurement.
{"material": "TiAl(101) on NbC(001) (rock salt structure)", "family": "metal films on ceramics with which they would react", "design": {"metal": "TiAl(101)", "substrate": "NbC(001)"}, "interface": "TiAl(101) on NbC(001) (rock salt structure)", "metal_structure": "L1₀", "model": "A clean film on a clean face, at 0 K. It is strained to a common cell with at least six of its atoms to a layer, and never to a smaller one or a multiple of that, even where the two lattices match, so it usually meets the face at many different sites. The work of adhesion is the work to part them, or twice the metal's surface energy if that is less. The contact angle follows from it by the Young–Dupré equation.", "method": "r²SCAN+rVV10 with PAW at 450 eV, in the DFT code. The learned potential PET-MAD searched for the face's reconstruction and the film's placing, and DFT relaxed the lowest that it found, with the ceramic's lower half held and the film's outer layers rigid. There is no dipole correction. Each material's crystal and surface energy, and an insulator's band edges, were calculated once beforehand, and aren't among this design's timed runs.", "check_against_measurements": {"summary": "This method failed its check. On 45 pairs that would react, changes in the work of adhesion were 1.3 J/m² from those of liquid drops, mostly read at second hand, where 0.45 was allowed and predicting none gives 0.94. Under half of the large changes had the right sign. The drops' works were divided by 0.78, for temperature. A real drop lies on the products of its reaction, while this film lies on the unreacted crystal. The angle was not scored, and the height and any barrier are unchecked.", "properties": {}}, "warnings": ["The film is perfectly ordered, and none of its elements is let gather at a face. Its contact angle is only formal."], "work_of_adhesion_J_per_m2": 2.83, "work_to_part_J_per_m2": 2.83, "work_to_part_before_sides_relax_J_per_m2": 3.82, "work_to_part_by_PET_MAD_J_per_m2": 2.4, "given_back_as_sides_relax_J_per_m2": {"film": 0.27, "ceramic": 0.73}, "contact_angle_degrees": 68, "metal_surface_energy_J_per_m2": 2.05, "ceramic_surface_energy_mean_of_both_faces_J_per_m2": 1.97, "first_layer_above_highest_ceramic_atom_angstrom": 1.58, "first_layer_to_nearest_ceramic_atom": {"Al–Nb": {"least_angstrom": 2.73, "mean_angstrom": 2.84, "film_atoms": 6, "film_atoms_near_the_least": 5, "near_means_within_angstrom": 0.35}, "Al–C": {"least_angstrom": 2.08, "mean_angstrom": 2.48, "film_atoms": 6, "film_atoms_near_the_least": 3, "near_means_within_angstrom": 0.35}, "Ti–Nb": {"least_angstrom": 2.68, "mean_angstrom": 2.75, "film_atoms": 6, "film_atoms_near_the_least": 6, "near_means_within_angstrom": 0.35}, "Ti–C": {"least_angstrom": 2.17, "mean_angstrom": 2.27, "film_atoms": 6, "film_atoms_near_the_least": 6, "near_means_within_angstrom": 0.35}}, "in_the_top_angstrom_of_a_cell_of_the_bare_face": "1 C and 1 Nb", "area_angstrom2": 80.1, "film_principal_strains": [0.0329, -0.0661], "angle_as_laid_between_film_shortest_in_plane_bond_and_face_shortest_repeat_degrees": 21.8, "k_mesh": [4, 2, 1], "crystals": ["TiAl is indexed in P4/mmm, with a = 2.806 Å, c = 4.057 Å, as DFT relaxed it. It started from the Materials Project's entry mp-1953, which PET-MAD relaxed first."], "structure_relaxed_by_PET_MAD": {"cell_angstrom": [[3.165, 6.329, 0.0], [-9.494, 6.329, 0.0], [0.0, 0.0, 27.026]], "elements": ["Nb", "Nb", "Nb", "Nb", "Nb", "Nb", "Nb", "Nb", "C", "C", "C", "C", "C", "C", "C", "C", "Nb", "Nb", "Nb", "Nb", "Nb", "Nb", "Nb", "Nb", "C", "C", "C", "C", "C", "C", "C", "C", "Nb", "Nb", "Nb", "Nb", "Nb", "Nb", "Nb", "Nb", "C", "C", "C", "C", "C", "C", "C", "C", "Nb", "Nb", "Nb", "Nb", "Nb", "Nb", "Nb", "Nb", "C", "C", "C", "C", "C", "C", "C", "C", "Ti", "Ti", "Ti", "Ti", "Ti", "Ti", "Al", "Al", "Al", "Al", "Al", "Al", "Ti", "Ti", "Ti", "Ti", "Ti", "Ti", "Al", "Al", "Al", "Al", "Al", "Al", "Ti", "Ti", "Ti", "Ti", "Ti", "Ti", "Al", "Al", "Al", "Al", "Al", "Al", "Ti", "Ti", "Ti", "Ti", "Ti", "Ti", "Al", "Al", "Al", "Al", "Al", "Al"], "positions_angstrom": [[-4.747, 7.911, 5.676], [-4.747, 11.076, 5.676], [-1.583, 4.746, 5.676], [-1.583, 7.911, 5.676], [-4.747, 4.746, 5.676], [-7.912, 7.911, 5.676], [1.582, 4.746, 5.676], [-1.583, 1.582, 5.676], [-6.33, 9.492, 5.5], [3.164, 6.328, 5.5], [-3.165, 6.328, 5.5], [-3.165, 9.492, 5.5], [-6.33, 6.328, 5.5], [-0.001, 3.163, 5.5], [-0.001, 6.328, 5.5], [-3.165, 3.163, 5.5], [-6.329, 6.329, 7.774], [-6.329, 9.494, 7.774], [-3.164, 3.164, 7.774], [-3.164, 6.329, 7.774], [-3.164, 9.494, 7.774], [0.0, 0.0, 7.774], [0.0, 3.164, 7.774], [0.0, 6.329, 7.774], [-4.747, 7.911, 7.774], [-4.747, 11.076, 7.774], [-1.582, 4.747, 7.774], [-1.582, 7.911, 7.774], [-4.747, 4.747, 7.774], [-7.911, 7.911, 7.774], [1.582, 4.747, 7.774], [-1.582, 1.582, 7.774], [-4.765, 7.912, 9.936], [-4.737, 11.078, 10.002], [-1.582, 4.721, 10.033], [-1.586, 7.915, 9.948], [-4.755, 4.763, 10.04], [-7.916, 7.912, 10.115], [1.576, 4.743, 10.005], [-1.563, 1.584, 9.933], [-6.328, 9.488, 9.991], [-0.002, -0.001, 10.004], [-3.175, 6.324, 9.995], [-3.169, 9.486, 9.982], [-6.33, 6.335, 10.044], [-0.001, 3.152, 10.055], [-0.001, 6.33, 9.967], [-3.158, 3.158, 9.994], [-6.308, 6.322, 12.234], [-6.295, 9.537, 12.127], [-3.152, 3.158, 12.158], [-3.185, 6.331, 12.151], [-3.104, 9.472, 12.103], [-9.514, 6.268, 12.154], [-0.001, 3.199, 12.257], [-0.065, 6.361, 12.071], [-4.802, 7.966, 12.917], [-4.722, 11.07, 12.564], [-1.591, 4.804, 12.302], [-1.588, 7.908, 12.185], [-4.737, 4.683, 12.311], [-7.913, 7.924, 12.547], [1.573, 4.747, 12.496], [-1.551, 1.489, 12.941], [-1.358, 10.603, 14.454], [-6.118, 13.83, 14.553], [-4.214, 9.462, 14.569], [1.406, 11.518, 14.412], [-8.518, 12.636, 14.543], [-3.531, 14.63, 14.516], [-8.485, 15.274, 14.66], [-3.88, 12.042, 14.772], [-1.63, 7.898, 14.289], [-5.819, 16.39, 14.86], [-6.388, 11.04, 14.532], [-1.178, 13.162, 14.637], [-9.618, 14.055, 16.842], [-4.848, 10.854, 16.939], [0.442, 12.994, 16.826], [-6.968, 15.099, 16.955], [-4.271, 16.148, 16.921], [-2.2, 11.911, 16.92], [0.173, 10.371, 16.856], [-4.578, 13.515, 16.914], [-2.469, 9.29, 16.83], [-6.684, 17.759, 16.905], [-7.199, 12.47, 16.912], [-1.949, 14.544, 16.908], [-0.881, 9.119, 19.218], [-5.628, 12.284, 19.218], [-0.353, 14.393, 19.218], [-7.737, 16.503, 19.218], [-5.1, 17.558, 19.218], [-2.99, 13.338, 19.218], [-0.617, 11.756, 19.218], [-5.364, 14.921, 19.218], [-3.254, 10.701, 19.218], [-7.474, 19.14, 19.218], [-8.001, 13.866, 19.218], [-2.727, 15.976, 19.218], [-1.564, 10.485, 21.526], [-6.31, 13.649, 21.526], [-4.201, 9.43, 21.526], [1.074, 11.539, 21.526], [-8.947, 12.594, 21.526], [-3.673, 14.704, 21.526], [-8.684, 15.231, 21.526], [-3.937, 12.067, 21.526], [-1.827, 7.847, 21.526], [-6.047, 16.286, 21.526], [-6.574, 11.012, 21.526], [-1.3, 13.122, 21.526]]}, "structure_relaxed_by_DFT": {"cell_angstrom": [[3.165, 6.329, 0.0], [-9.494, 6.329, 0.0], [0.0, 0.0, 27.026]], "elements": ["Nb", "Nb", "Nb", "Nb", "Nb", "Nb", "Nb", "Nb", "C", "C", "C", "C", "C", "C", "C", "C", "Nb", "Nb", "Nb", "Nb", "Nb", "Nb", "Nb", "Nb", "C", "C", "C", "C", "C", "C", "C", "C", "Nb", "Nb", "Nb", "Nb", "Nb", "Nb", "Nb", "Nb", "C", "C", "C", "C", "C", "C", "C", "C", "Nb", "Nb", "Nb", "Nb", "Nb", "Nb", "Nb", "Nb", "C", "C", "C", "C", "C", "C", "C", "C", "Ti", "Ti", "Ti", "Ti", "Ti", "Ti", "Al", "Al", "Al", "Al", "Al", "Al", "Ti", "Ti", "Ti", "Ti", "Ti", "Ti", "Al", "Al", "Al", "Al", "Al", "Al", "Ti", "Ti", "Ti", "Ti", "Ti", "Ti", "Al", "Al", "Al", "Al", "Al", "Al", "Ti", "Ti", "Ti", "Ti", "Ti", "Ti", "Al", "Al", "Al", "Al", "Al", "Al"], "positions_angstrom": [[-4.747, 7.911, 5.676], [-4.747, 11.076, 5.676], [-1.583, 4.746, 5.676], [-1.583, 7.911, 5.676], [-4.747, 4.746, 5.676], [-7.912, 7.911, 5.676], [1.582, 4.746, 5.676], [-1.583, 1.582, 5.676], [-6.33, 9.492, 5.5], [3.164, 6.328, 5.5], [-3.165, 6.328, 5.5], [-3.165, 9.492, 5.5], [-6.33, 6.328, 5.5], [-0.001, 3.163, 5.5], [-0.001, 6.328, 5.5], [-3.165, 3.163, 5.5], [-6.329, 6.329, 7.774], [-6.329, 9.494, 7.774], [-3.164, 3.164, 7.774], [-3.164, 6.329, 7.774], [-3.164, 9.494, 7.774], [0.0, 0.0, 7.774], [0.0, 3.164, 7.774], [0.0, 6.329, 7.774], [-4.747, 7.911, 7.774], [-4.747, 11.076, 7.774], [-1.582, 4.747, 7.774], [-1.582, 7.911, 7.774], [-4.747, 4.747, 7.774], [-7.911, 7.911, 7.774], [1.582, 4.747, 7.774], [-1.582, 1.582, 7.774], [-4.777, 7.91, 9.9], [-4.727, 11.077, 9.995], [-1.605, 4.72, 10.015], [-1.587, 7.917, 9.944], [-4.725, 4.765, 10.021], [-7.918, 7.913, 10.049], [1.58, 4.739, 9.984], [-1.554, 1.584, 9.897], [-6.328, 9.496, 9.998], [0.002, -0.003, 10.009], [-3.181, 6.332, 10.021], [-3.16, 9.5, 9.999], [-6.323, 6.33, 10.057], [-0.007, 3.16, 10.063], [-0.003, 6.324, 9.986], [-3.15, 3.16, 10.012], [-6.332, 6.303, 12.239], [-6.279, 9.547, 12.14], [-3.177, 3.141, 12.175], [-3.16, 6.34, 12.171], [-3.104, 9.463, 12.115], [-9.52, 6.248, 12.156], [0.023, 3.23, 12.238], [-0.064, 6.366, 12.082], [-4.813, 7.975, 13.013], [-4.718, 11.064, 12.373], [-1.586, 4.803, 12.275], [-1.582, 7.905, 12.175], [-4.738, 4.679, 12.274], [-7.915, 7.924, 12.512], [1.571, 4.752, 12.334], [-1.549, 1.476, 12.988], [-1.354, 10.603, 14.428], [-6.07, 13.833, 14.503], [-4.188, 9.43, 14.593], [1.421, 11.51, 14.41], [-8.523, 12.643, 14.569], [-3.518, 14.644, 14.506], [-8.452, 15.258, 14.678], [-3.821, 12.041, 14.835], [-1.608, 7.895, 14.355], [-5.804, 16.392, 14.874], [-6.354, 11.051, 14.644], [-1.181, 13.142, 14.667], [-9.586, 14.046, 16.872], [-4.798, 10.848, 16.98], [0.469, 13.008, 16.843], [-6.938, 15.095, 16.969], [-4.257, 16.157, 16.949], [-2.16, 11.921, 16.965], [0.203, 10.362, 16.861], [-4.546, 13.509, 16.921], [-2.424, 9.297, 16.843], [-6.662, 17.746, 16.915], [-7.154, 12.458, 16.921], [-1.929, 14.544, 16.921], [-0.854, 9.118, 19.23], [-5.601, 12.282, 19.23], [-0.327, 14.392, 19.23], [-7.711, 16.502, 19.23], [-5.074, 17.557, 19.23], [-2.964, 13.337, 19.23], [-0.591, 11.755, 19.23], [-5.337, 14.92, 19.23], [-3.228, 10.7, 19.23], [-7.447, 19.139, 19.23], [-7.974, 13.865, 19.23], [-2.7, 15.974, 19.23], [-1.537, 10.484, 21.538], [-6.284, 13.648, 21.538], [-4.174, 9.429, 21.538], [1.1, 11.538, 21.538], [-8.921, 12.593, 21.538], [-3.647, 14.703, 21.538], [-8.657, 15.23, 21.538], [-3.91, 12.066, 21.538], [-1.801, 7.846, 21.538], [-6.02, 16.285, 21.538], [-6.548, 11.011, 21.538], [-1.273, 13.121, 21.538]]}, "notes_on_the_results": {"warnings": ["The ceramic's top, from which the height is taken, is at its highest C, and 0.74 Å above the bare face's. Of the atoms in its outer 1 Å, 4 of 8 C have risen by 0.10 to 0.75 Å and 2 of 8 Nb have risen by 0.13 to 0.14 Å. The rest have kept their heights within 0.1 Å.", "By PET-MAD's energies of known phases, these two would react, by 0.16 eV an atom. This is their contact before any new phase has grown."]}, "run_times": ["search of a film's placings with PET-MAD (112 atoms): 70 s on 16 vCPUs (AMD EPYC).", "r²SCAN+rVV10 relaxation of a slab, 5 runs (48 to 112 atoms): 30 to 368 s each on 16 vCPUs (AMD EPYC, Intel Xeon)."]}